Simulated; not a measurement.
{"formula": "K2Mg(CO3)2", "space_group": "R-3m", "property": "the elastic constants, and the bulk, shear and Young's moduli", "method": {"name": "small strains, starting from the crystal as relaxed in revTPSS", "program": "VASP 6.6.1", "run_in": "revTPSS", "as_run": ["VASP strained the relaxed crystal, in revTPSS."], "by_quantity": ["bulk modulus: revTPSS, Hill's mean"], "in_general": "The cell is strained slightly along each independent direction, its atoms are relaxed, and the elastic constants are read from the stresses, in the ground state's own method and magnetic order. The moduli are Hill's means for a dense polycrystal at 0 K. They say how a perfect crystal gives at first, and nothing of when it yields or breaks. Our DFT code, VASP or ABINIT gives the forces and stresses, and our own scripts fit the constants to them. Outside our DFT code they also relax the atoms, and they correct VASP's stress for its cutoff."}, "notes": ["VASP strained the relaxed crystal, in revTPSS."], "caution": "Some of these results are doubtful; see the notes after them.", "structure": {"cell": {"a": 5.176, "c": 17.489}, "sites": [["K", "6c", 0, 0, 0.2115], ["Mg", "3a", 0, 0, 0], ["C", "6c", 0, 0, 0.4033], ["O", "18h", 0.1446, 0.8554, 0.5952]], "relaxed_in": "revTPSS", "starting_structure": "a calculated one from the Materials Project"}, "values": {"bulk_modulus_in_GPa": 51, "shear_modulus_in_GPa": 26, "Young's_modulus_in_GPa": 68}, "notes_on_the_results": {"notes": ["Elastic constants in GPa (atoms relaxed under strains of about 1%, x along a and y in the plane of a and b): C₁₁ = 158, C₁₂ = 47.7, C₁₃ = 21.5, C₃₃ = 49.3, C₄₄ = 10.8, C₁₄ = 0.1.", "A polycrystal, by Hill's mean: bulk modulus 51.5 GPa, shear modulus 26.4 GPa, Young's modulus 67.6 GPa, Poisson's ratio 0.28. The crystal is so anisotropic that the mean is only a rough guide, since Reuss's and Voigt's bounds put the bulk modulus between 42.2 and 60.7 GPa and the shear modulus between 19.1 and 33.7 GPa."]}, "run_times": {"this_calculation": ["The learned potential PET-OMat, finite-difference Hessian to precondition DFT's relaxation, 5 runs (11 atoms): 11 to 13 s each on 4 vCPUs (AMD EPYC), summing to 62 s.", "VASP, revTPSS relaxation in a fixed cell for the elastic constants, 5 runs (11 atoms, 196 k-points): from 2.1 min (2 steps) to 4.3 min (3 steps) on 16 vCPUs (AMD EPYC), summing to 19 min.", "Together these used 5.1 vCPU-hours."]}}